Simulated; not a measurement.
{"material": "amorphous SiO₂/largely crystalline HfO₂ with an oxide layer of 50% Ge and 50% La, at 3.6×10¹⁴ cations/cm²", "family": "thinner and thicker dipole layers between amorphous silica and largely crystalline hafnia", "design": {"dopant": "La", "codopant": "Ge", "share": 50, "cations": 4}, "added_cations_1e14_per_cm2": {"Ge": 1.81, "La": 1.81}, "method": "Learned potentials made this structure. NEP89 quenched the two films, and PET-MAD relaxed them, and then, with every mass set to 25 u, melted the middle of the stack at 5000 K, held it at 3200 K for 4.5 ps, cooled it to 1400 K in 9 ps and then to 100 K, and relaxed it. r²SCAN at 500 eV (PAW, Γ point, dipole correction) then relaxed it for up to 12 steps, towards 0.12 eV/Å. Atoms tagged 0 stayed where the potentials put them, and those tagged 2 moved as one body. The undoped stacks' and crystalline oxides' values were calculated beforehand in the DFT code, with the same PAW files. A threshold shift is the vacuum step of a blank, which is the same stack with a layer of HfO₂, less this stack's. The blank's layer has as many cations as this one. What HSE06 adds to the blank is taken from a blank with eight. No cell was tested for whether bonds still join the silica to the hafnia.", "check_against_measurements": "At this dose the method failed its check. With La, Al and Y, mean shifts from the blank were 0.165 V off, where predicting no shift gives 0.166, though the three came out in the measured order. From the stack with no layer, which wasn't the check's zero, they were 0.05 V off. The measured values were interpolated or scaled from other doses, and the other elements and quantities are unchecked at this one. No measured shift was compared for Ge. Measured with La alone, in other stacks: −55 mV for each 10¹⁴/cm² (Suarez-Segovia et al., IEEE Electron Device Letters), and −0.35 V from a cap of unknown dose (Sato et al., VLSI Symposium 2008).", "limits": "There is no silicon channel, gate metal or fixed charge, and the layer was put at the interface by hand. The potentials have no explicit long-range electrostatics. PET-MAD's energies favour large dipoles more than r²SCAN's do, so it probably exaggerates differences between layers. The slab's free faces can set its gap. The melt's height is fixed by an assumed volume for each oxide, which the added thickness mostly repeats.", "note": "This is one small glass. Its step scatters from glass to glass by 0.6 to 1.2 V, depending on the layer, so only the mean of many is a prediction. A state's shares are as the DFT code divides it among the atoms, and another division would give other shares.", "zero_of_the_shifts": "The blank only adds HfO₂ to HfO₂, which should shift nothing, yet its vacuum step lies 0.21 ± 0.05 V from that of the stack with no layer, for an unknown cause. So the zero of these shifts is unsure by about that much, and those from the blank were mostly more negative than the measured ones.", "threshold_shift_of_all_cells_V": {"mean": -0.225, "standard_error": 0.069, "cells": 127, "mean_from_the_stack_with_no_layer": -0.007}, "r2SCAN": {"vacuum_step_hafnia_less_silica_eV": -1.203, "slab_gap_eV": 4.445, "highest_filled_state_shares": {"Si": 0.0, "O": 0.94, "Hf": 0.04, "La": 0.0, "Ge": 0.01}, "lowest_empty_state_shares": {"Si": 0.02, "O": 0.4, "Hf": 0.2, "La": 0.31, "Ge": 0.08}, "threshold_shift_V": 0.022, "largest_force_left_eV_per_angstrom": 0.463, "dopants": {"Ge": {"effective_coordination_number": 3.96, "oxygen_bond_angstrom": 1.758, "share_of_its_oxygens_on_Si": 0.38, "share_of_its_oxygens_on_Hf": 0.5}, "La": {"effective_coordination_number": 5.03, "oxygen_bond_angstrom": 2.4, "share_of_its_oxygens_on_Si": 0.56, "share_of_its_oxygens_on_Hf": 0.44}}, "Si_O_Si_bridges": 44, "oxygens_on_one_Si": 8, "O_O_bonds": 0}, "structure_from_the_learned_potentials": {"cell_angstrom": [10.5, 10.5, 28.0], "elements": "Si O O O O O O O O O Si Si O Si O O O O O Si O O Si Si Si O O Si O O O O O Si Si Si Si O O O Si O Si O O Si O Si O O O O O O O Si Si O O Si O Si Si O O Si O O O O O Si Hf Hf O Hf Hf O O O Hf O Hf O O O O O O O O O O O Hf Hf O O O O O O O O O O O Hf O O O Hf O Hf Hf O Hf O O Hf O Hf Hf O O Hf O O Hf O O Hf Hf O Hf O O O Hf O Hf O O Hf La Ge Ge O La O O O O O O", "tags": "01001000000011111010000110011010001111010101011010101011001001100001111011121212221222222221112211222112122112121211121212221112211121211112122111111111111", "positions_angstrom": [[1.001, 0.464, 6.283], [0.534, 10.06, 12.698], [0.733, 9.462, 5.656], [10.414, 1.648, 5.942], [1.408, 9.522, 9.978], [9.079, 9.995, 8.62], [3.467, 5.588, 7.495], [7.79, 6.24, 5.295], [2.524, 7.428, 5.67], [0.857, 7.606, 7.608], [3.625, 1.691, 6.747], [9.263, 5.832, 5.878], [6.386, 1.38, 12.344], [2.844, 9.641, 10.783], [3.17, 1.772, 14.204], [5.573, 3.829, 11.167], [5.763, 7.74, 12.02], [1.061, 4.887, 7.845], [0.746, 7.79, 13.848], [0.24, 6.236, 8.238], [2.949, 3.075, 7.234], [9.174, 3.035, 7.975], [0.988, 7.881, 6.006], [4.54, 7.223, 11.09], [3.981, 4.209, 11.033], [4.939, 6.402, 5.347], [7.831, 2.153, 5.917], [10.468, 0.962, 12.115], [10.384, 6.392, 9.808], [4.55, 7.909, 7.427], [4.964, 1.696, 10.184], [6.599, 3.22, 7.975], [0.977, 0.293, 7.889], [2.572, 4.368, 8.108], [6.196, 2.318, 11.028], [0.163, 10.379, 9.241], [9.2, 5.736, 10.774], [7.291, 9.132, 10.432], [10.41, 6.859, 5.285], [3.197, 8.148, 11.385], [3.802, 6.824, 6.462], [7.588, 2.384, 10.202], [9.294, 2.764, 6.351], [8.299, 4.764, 9.794], [5.089, 1.95, 6.079], [7.289, 8.2, 11.728], [3.123, 4.145, 9.629], [7.906, 3.385, 8.952], [1.03, 2.105, 12.571], [3.947, 0.714, 7.98], [2.915, 0.477, 11.75], [9.305, 6.053, 7.502], [10.308, 0.893, 10.475], [6.349, 5.993, 7.457], [3.923, 5.764, 11.537], [2.652, 1.824, 12.685], [7.565, 9.588, 8.951], [6.233, 4.165, 5.52], [10.417, 9.862, 15.234], [6.339, 5.727, 5.85], [6.504, 0.295, 8.725], [4.952, 0.457, 9.174], [1.031, 9.379, 14.119], [2.498, 0.951, 5.835], [7.126, 8.416, 7.932], [6.422, 2.822, 6.388], [9.533, 4.225, 5.626], [8.257, 6.922, 11.464], [5.328, 7.054, 9.659], [3.2, 3.258, 12.081], [4.228, 9.722, 9.901], [5.906, 7.376, 8.162], [1.714, 2.928, 18.456], [8.647, 2.531, 18.577], [7.003, 9.128, 18.997], [8.793, 6.97, 22.286], [5.138, 8.148, 18.629], [1.79, 8.224, 20.702], [1.94, 9.83, 17.142], [1.793, 0.25, 20.896], [3.542, 9.636, 21.185], [5.292, 8.224, 20.704], [10.338, 5.364, 17.297], [0.046, 5.82, 22.709], [3.542, 3.013, 22.656], [8.793, 5.498, 20.9], [0.042, 8.26, 22.658], [5.291, 2.974, 20.7], [7.038, 3.012, 22.656], [7.042, 8.262, 22.661], [3.544, 0.573, 22.71], [8.724, 1.097, 17.056], [3.559, 4.165, 19.045], [10.455, 9.523, 18.953], [3.543, 4.385, 21.185], [0.042, 9.635, 21.188], [1.839, 4.591, 17.055], [5.572, 8.719, 16.733], [0.043, 3.012, 22.654], [7.042, 0.573, 22.715], [1.793, 2.975, 20.7], [3.638, 9.414, 19.136], [10.177, 5.748, 15.322], [3.543, 5.822, 22.712], [3.295, 1.706, 18.349], [8.792, 8.224, 20.704], [5.294, 0.249, 20.896], [0.086, 0.339, 17.098], [8.451, 9.006, 16.838], [5.291, 5.499, 20.897], [6.539, 8.253, 14.331], [7.042, 9.635, 21.19], [0.065, 1.716, 18.714], [1.794, 6.97, 22.284], [5.092, 2.52, 18.504], [3.238, 7.087, 18.213], [6.892, 0.074, 16.819], [8.792, 0.248, 20.901], [5.265, 3.898, 17.016], [5.293, 1.72, 22.284], [0.344, 7.221, 17.93], [8.792, 1.72, 22.285], [5.292, 6.97, 22.286], [7.041, 5.823, 22.71], [8.763, 3.894, 17.077], [3.095, 0.726, 15.953], [6.818, 1.442, 18.498], [0.043, 0.573, 22.71], [1.794, 1.722, 22.283], [7.018, 6.193, 15.709], [2.507, 9.785, 14.606], [1.851, 8.483, 18.564], [7.041, 4.386, 21.185], [0.08, 4.266, 19.043], [0.044, 4.386, 21.184], [1.41, 1.792, 16.539], [7.051, 3.953, 19.099], [8.517, 6.308, 18.035], [7.041, 5.035, 17.346], [1.795, 5.5, 20.893], [8.88, 8.174, 18.57], [3.538, 8.263, 22.655], [8.792, 2.974, 20.701], [3.761, 5.372, 17.332], [1.036, 5.582, 13.545], [7.618, 0.483, 13.23], [5.664, 7.364, 15.477], [7.247, 0.43, 14.892], [8.789, 7.846, 14.84], [9.999, 5.128, 12.033], [9.059, 1.356, 12.793], [5.02, 0.931, 16.655], [8.035, 9.272, 12.751], [4.206, 6.402, 15.588], [5.604, 6.262, 18.151]]}, "structure_after_r2SCAN": {"cell_angstrom": [10.5, 10.5, 28.0], "elements": "Si O O O O O O O O O Si Si O Si O O O O O Si O O Si Si Si O O Si O O O O O Si Si Si Si O O O Si O Si O O Si O Si O O O O O O O Si Si O O Si O Si Si O O Si O O O O O Si Hf Hf O Hf Hf O O O Hf O Hf O O O O O O O O O O O Hf Hf O O O O O O O O O O O Hf O O O Hf O Hf Hf O Hf O O Hf O Hf Hf O O Hf O O Hf O O Hf Hf O Hf O O O Hf O Hf O O Hf La Ge Ge O La O O O O O O", "tags": "01001000000011111010000110011010001111010101011010101011001001100001111011121212221222222221112211222112122112121211121212221112211121211112122111111111111", "positions_angstrom": [[1.001, 0.464, 6.283], [0.547, 9.731, 12.441], [0.733, 9.462, 5.656], [10.414, 1.648, 5.942], [1.332, 9.398, 9.832], [9.079, 9.995, 8.62], [3.467, 5.588, 7.495], [7.79, 6.24, 5.295], [2.524, 7.428, 5.67], [0.857, 7.606, 7.608], [3.625, 1.691, 6.747], [9.263, 5.832, 5.878], [6.503, 1.304, 12.322], [2.779, 9.482, 10.582], [3.346, 1.282, 14.052], [5.59, 3.723, 11.186], [5.468, 8.041, 11.8], [1.061, 4.887, 7.845], [0.871, 7.186, 13.222], [0.24, 6.236, 8.238], [2.949, 3.075, 7.234], [9.174, 3.035, 7.975], [0.988, 7.881, 6.006], [4.426, 7.144, 10.962], [4.011, 4.092, 11.025], [4.939, 6.402, 5.347], [7.831, 2.153, 5.917], [10.515, 0.722, 12.108], [10.339, 6.366, 9.802], [4.55, 7.909, 7.427], [4.982, 1.587, 10.232], [6.599, 3.22, 7.975], [0.977, 0.293, 7.889], [2.572, 4.368, 8.108], [6.249, 2.223, 11.026], [0.134, 10.349, 9.207], [9.102, 5.719, 10.709], [7.332, 9.05, 10.424], [10.41, 6.859, 5.285], [2.996, 7.935, 11.073], [3.802, 6.824, 6.462], [7.625, 2.358, 10.184], [9.294, 2.764, 6.351], [8.2, 4.792, 9.713], [5.089, 1.95, 6.079], [7.111, 8.113, 11.774], [3.114, 4.097, 9.637], [7.906, 3.385, 8.952], [1.1, 1.845, 12.628], [3.947, 0.714, 7.98], [2.878, 0.306, 11.552], [9.305, 6.053, 7.502], [10.337, 0.841, 10.477], [6.349, 5.993, 7.457], [3.943, 5.652, 11.54], [2.729, 1.551, 12.605], [7.565, 9.588, 8.951], [6.233, 4.165, 5.52], [10.44, 8.955, 14.812], [6.339, 5.727, 5.85], [6.504, 0.295, 8.725], [4.945, 0.392, 9.166], [1.075, 8.744, 13.653], [2.498, 0.951, 5.835], [7.126, 8.416, 7.932], [6.422, 2.822, 6.388], [9.533, 4.225, 5.626], [8.114, 6.837, 11.41], [5.31, 6.886, 9.609], [3.189, 3.089, 12.051], [4.207, 9.602, 9.774], [5.906, 7.376, 8.162], [1.709, 1.985, 17.909], [8.702, 1.564, 18.035], [6.98, 8.131, 18.398], [8.776, 5.923, 21.706], [5.139, 7.123, 17.998], [1.773, 7.177, 20.122], [1.986, 8.876, 16.64], [1.776, -0.798, 20.316], [3.525, 8.589, 20.605], [5.275, 7.177, 20.124], [10.33, 4.378, 16.736], [0.029, 4.773, 22.129], [3.525, 1.966, 22.077], [8.776, 4.45, 20.32], [0.026, 7.213, 22.078], [5.274, 1.927, 20.12], [7.022, 1.965, 22.076], [7.025, 7.216, 22.081], [3.527, -0.474, 22.13], [8.777, 0.05, 16.636], [3.564, 3.174, 18.454], [10.461, 8.501, 18.395], [3.526, 3.338, 20.605], [0.026, 8.588, 20.608], [1.836, 3.64, 16.512], [5.642, 7.659, 16.068], [0.026, 1.965, 22.074], [7.025, -0.474, 22.135], [1.776, 1.928, 20.12], [3.646, 8.362, 18.566], [10.372, 4.974, 14.824], [3.526, 4.775, 22.132], [3.26, 0.737, 17.779], [8.775, 7.177, 20.124], [5.278, -0.798, 20.316], [0.144, -0.635, 16.671], [8.43, 7.966, 16.248], [5.274, 4.452, 20.317], [6.75, 7.097, 13.557], [7.025, 8.588, 20.61], [0.099, 0.729, 18.256], [1.777, 5.922, 21.704], [5.124, 1.494, 17.956], [3.241, 6.096, 17.512], [6.946, -0.911, 16.466], [8.775, -0.799, 20.321], [5.286, 2.856, 16.435], [5.276, 0.673, 21.704], [0.319, 6.205, 17.436], [8.775, 0.674, 21.705], [5.275, 5.923, 21.706], [7.024, 4.776, 22.13], [8.787, 2.892, 16.465], [3.146, -0.095, 15.613], [6.883, 0.455, 18.07], [0.026, -0.474, 22.131], [1.777, 0.675, 21.703], [7.11, 5.199, 15.148], [2.554, 9.167, 14.119], [1.866, 7.458, 17.994], [7.024, 3.339, 20.605], [0.023, 3.25, 18.471], [0.027, 3.339, 20.604], [1.372, 0.873, 16.059], [7.05, 2.956, 18.514], [8.505, 5.274, 17.492], [7.049, 4.002, 16.747], [1.778, 4.453, 20.314], [8.884, 7.142, 17.971], [3.522, 7.216, 22.075], [8.775, 1.927, 20.122], [3.797, 4.35, 16.7], [1.274, 4.93, 13.061], [7.654, 0.296, 13.195], [5.793, 6.349, 14.81], [6.999, 0.058, 14.734], [8.992, 6.889, 14.178], [9.82, 4.984, 11.942], [9.17, 1.106, 12.912], [5.032, -0.138, 16.418], [7.982, 9.112, 12.752], [4.313, 5.382, 14.939], [5.592, 5.229, 17.559]]}, "run_times": ["melt and quench of 2 cells with the learned potential PET-MAD, 64 runs (155 atoms): 2,180 to 5,433 s each on 4 vCPUs (AMD EPYC, Intel Xeon).", "r²SCAN relaxation, 128 runs (155 atoms): 104 to 811 s each on 16 vCPUs (AMD EPYC, Intel Xeon).", "HSE06 single point, 4 runs (155 atoms): 494 to 588 s each on 16 vCPUs (AMD EPYC)."]}